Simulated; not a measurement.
{"formula": "Sn4As3", "space_group": "R-3m", "property": "the optical frequencies, with the atoms that move in each", "method": {"name": "lattice dynamics at Γ, starting from the crystal as relaxed in revPBE+D3", "program": "our DFT code", "run_in": "revPBE+D3", "as_run": ["Our DFT code calculated the vibrations at Γ by perturbation theory in revPBE+D3, for the relaxed crystal."], "in_general": "The harmonic frequencies at the zone centre of the primitive cell are calculated in the ground state's own method and magnetic order, for a metal or an insulator. They leave out the longitudinal shift, anharmonicity and the rest of the zone, so they can't show that a crystal is stable. Against 15 or more crystals' measurements, r²SCAN's and HSE06's highest frequency was typically 2 or 3% off, more if soft. Our DFT code gives the force constants, or VASP the forces on displaced atoms, from which our own scripts take them. The scripts impose the crystal's symmetry and the acoustic sum rule, and find the modes."}, "notes": ["Our DFT code calculated the vibrations at Γ by perturbation theory in revPBE+D3, for the relaxed crystal."], "values": {"lowest_optical_vibration_at_Γ_in_cm⁻¹": 63, "highest_vibration_at_Γ_without_the_longitudinal_shift_in_cm⁻¹": 170}, "structure": {"cell": {"a": 4.066, "c": 35.62}, "sites": [["Sn", "6c", 0, 0, 0.1365], ["Sn", "6c", 0, 0, 0.2884], ["As", "3a", 0, 0, 0], ["As", "6c", 0, 0, 0.429]], "relaxed_in": "revPBE+D3", "starting_structure": "a calculated one from the Materials Project"}, "notes_on_the_results": {"notes": ["Optical vibrations at Γ in cm⁻¹, each with the element that has the largest share of its kinetic energy: 63 (×2, 81% Sn), 63 (×2, 74% Sn), 88 (75% Sn), 89 (64% Sn), 97 (×2, 93% Sn), 120 (73% As), 122 (×2, 73% As), 142 (72% Sn), 143 (×2, 67% As), 158 (×2, 76% As), 160 (64% Sn), 170 (69% As).", "Each element's frequency in cm⁻¹, if one of its atoms moved in every primitive cell, all in step, with the other atoms held, as a root mean square over sites and directions: Sn 99 and As 126. The root mean square of all the frequencies at Γ, with the three acoustic ones as zero, is 111 cm⁻¹."]}, "run_times": {"this_calculation": ["Our DFT code, revPBE+D3 DFPT Γ-point phonons with their ground state (7 atoms, 675 k-points): 8.5 min on 16 vCPUs (Intel Xeon)."]}}